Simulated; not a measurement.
{"title": "Dissociative adsorption, on bare α-Al₂O₃(0001): SiH₄ dissociates at its bond to H", "sort": "dissociative adsorption", "process": "Steps of this sort occur in chemical vapour and atomic layer deposition. These molecules and this surface are one of many combinations that were calculated for comparison, and need not be a working process.", "equation": "SiH₄ → SiH₃* + H*", "notation": "A star marks what is bound to the surface.", "surface": "bare α-Al₂O₃(0001)", "molecules": ["SiH₄, silane"], "series": [{"series": "on several surfaces: SiH₄ dissociates at its bond to H", "what_changes": "the surface", "here": "bare α-Al₂O₃(0001)"}, {"series": "on bare α-Al₂O₃(0001): SiL₄ dissociates at its bond to L", "what_changes": "the ligand L", "here": "H"}], "method": {"slab": "The slab was cut from the bulk crystal, with 4 Al–O₃–Al layers, of which the lowest is held. Its back is bare and relaxed. The cell has r²SCAN+rVV10's own lattice constants. For this record DFT relaxed all but the 35 held atoms of the slab's 140 (Al₅₆O₈₄), in a periodic cell of 12.58 by 12.58 Å at 120° (1.37 nm²) that is 25 Å high. Any DFT that went into making the slab beforehand, as for its lattice constants, was done in our DFT code, another plane-wave PAW code.", "dft": "Plane-wave PAW DFT in VASP 6.6.1, with a cutoff of 500 eV, the Γ point alone, Gaussian smearing of 0.01 eV and a dipole correction. Each gas is one molecule in a box, at the same cutoff. The PAW datasets are VASP's Al, H_GW, O_GW_new and Si, whose projectors are applied in real space on slabs. Structures were converged on r²SCAN+rVV10's own forces, to 0.03 eV/Å unless a doubt says otherwise, by our optimiser, in which a learned potential only chooses the next point. Each energy is then a single point from a fresh start, with its total moment held at a whole number. Where a closed shell on a slab had orbitals that polarise easily, or a narrow gap, a start with opposed moments was tried too, and a triplet if that won, if the gap was narrow or, in r²SCAN+rVV10, if one atom had filled and empty levels close together. A molecule with a small gap was tried at other total moments. Other methods began from r²SCAN+rVV10's moments, and on a slab kept an open shell's total. The lowest state is given, and that search can miss a lower one. The values in HSE06-D3(BJ), rev-vdW-DF2 and RPBE are such single points on r²SCAN+rVV10's structures, and not those methods' own minima or saddles. RPBE has no dispersion term, so can put a state that dispersion binds, as it does a large adsorbed molecule, far too high. Short launches in RPBE start each run, seed its spins, and print the charges of r²SCAN+rVV10's orbitals, which they then hold still. Their energies and forces, of which VASP can warn, aren't used.", "search": "Paths were searched with the potential PET-MAD (PET-MAD-S 1.6, learned from r²SCAN without spin), with D3(BJ) added. From 6 choices of reacting atoms it relaxed 191 poses with the bonds half made, tried to climb from 11 of them to saddles, and drove the bonds from 20 other starts, and found 20 paths, repeats included. The choices were of these sorts: with the molecule's Si brought to an O atom bonded to three Al, and its H to an Al atom bonded to three O, across the bond between those; with the molecule's Si brought to an O atom bonded to three Al, and its H to an Al atom bonded to three O. A second learned potential made 119 further searches for saddles and relaxed 200 poses of the adsorbed gas. The path that is given began as the second potential's proposal. 3 of the lowest paths were then tried in DFT. The record gives one that runs downhill from the gas if there is one, and otherwise the lowest, preferring those without side reactions. Each saddle has a negative curvature in DFT, and was followed down on both sides. A lower path, or another reaction altogether, may exist. Any barrier between the gas and the path's start wasn't searched for in DFT.", "zero_point_terms": "They are harmonic, from the vibrations of 13 atoms at and around the reacting bonds, with all the others held. Each is for r²SCAN+rVV10's own states, and needn't suit a method whose value is between others. DFT's are from central differences of 0.03 Å, which soften the turning of an X–H, so that a free H₂'s or HF's reads up to about 200i cm⁻¹. "}, "known_errors": ["This sort of step missed our check against measurements. Against 2 measured activation energies of water's and methanol's sticking on Si(001), with zero-point terms added, r²SCAN+rVV10 was off by 0.45 eV on average (123% of their mean size), and too low in each. On the same structures the error was 0.27 eV (74%) in HSE06-D3(BJ), 0.33 eV (92%) in rev-vdW-DF2, 0.15 eV (40%) in RPBE. An apparent activation energy of sticking is only a rough measure of the saddle's energy from the gas. No precursor was checked. These checks, and any counts of repeated searches, are from calculations in our DFT code, another code. On our DFT code's structures for 81 cases, VASP's barriers and energies differed from that code's by a mean 0.016 eV in r²SCAN+rVV10 (1.4% of their mean size), by 0.009 eV or less in HSE06-D3(BJ) and RPBE (under 1%), and by 0.031 eV in rev-vdW-DF2 (3%). In the 38 quickest of 64 cases that were repeated whole, r²SCAN+rVV10's values differed by a median 0.013 eV (1%). But three of those searches ended with another path or site, and had values up to fourfold, or 1.5 eV, apart.", "In 97 random steps of this kind, searched with one potential, a second search with twice the tries found a path more than 0.1 eV lower, or one with no barrier, in 16, where barriers averaged 0.9 eV. Three slower ones hadn't ended, and neither search can find a mechanism that wasn't among its routes.", "In our DFT code, a finer k-mesh moved barriers and reaction energies by under 0.01 eV on average (under 1%), and by 0.17 eV at most.", "Energies are electronic ones, extrapolated to no smearing, with no zero-point, thermal or entropy terms and no spin–orbit coupling. They hold for this slab and coverage, and the slab's size wasn't varied for this case."], "doubts": ["Some of these results are doubtful; see the notes after them."], "reacting_bonds": {"site_and_mechanism": "with the molecule's Si brought to an O atom bonded to three Al, and its H to an Al atom bonded to three O", "bonds_to_form": ["Si141–O125", "H143–Al139"], "bonds_to_break": ["Si141–H143"]}, "outcome": "Three saddles were found on the path.", "values": [{"quantity": "barrier", "definition": "The energy of saddle 1 less that of the path's start. It's the path's largest rise from a minimum to a later saddle.", "eV": {"r²SCAN+rVV10": 0.29, "HSE06-D3(BJ)": 0.3, "rev-vdW-DF2": 0.28, "RPBE": 0.45}, "agreement": "The slab's 3 methods with dispersion span 0.02 eV, or 7% of r²SCAN+rVV10's value.", "zero_point_term_to_add_eV": {"r²SCAN+rVV10": 0.01}}, {"quantity": "saddle's energy from the gas", "definition": "The energy of saddle 1 less that of the reactants apart. It's negative where the saddle lies below the gas's level.", "eV": {"r²SCAN+rVV10": -0.26, "HSE06-D3(BJ)": -0.33, "rev-vdW-DF2": -0.22, "RPBE": 0.42}, "agreement": "The slab's 3 methods with dispersion agree on the sign, and span 0.11 eV, or 42% of r²SCAN+rVV10's value. RPBE, without dispersion, has the opposite sign to r²SCAN+rVV10.", "zero_point_term_to_add_eV": {"r²SCAN+rVV10": 0.08}}, {"quantity": "reverse barrier, with further reactions", "definition": "The energy of saddle 1 less that of the path's end. It's the largest such rise on the way back from the path's end. It isn't that of the equation as written, since other bonds have changed too (in the path's end, Al104–Si141, O118–Si141, O132–Si141, Al134–H145 and Al138–H144 formed, and Si141–H144 and Si141–H145 parted).", "eV": {"r²SCAN+rVV10": 1.87, "HSE06-D3(BJ)": 1.89, "rev-vdW-DF2": 1.91, "RPBE": 1.88}, "agreement": "The slab's 3 methods with dispersion span 0.04 eV, or 2% of r²SCAN+rVV10's value.", "zero_point_term_to_add_eV": {"r²SCAN+rVV10": 0.05}}, {"quantity": "adsorption energy", "definition": "The energy of the path's start less that of the reactants apart. It's negative where the gas binds, before it reacts. Only places near the reacting sites were searched.", "eV": {"r²SCAN+rVV10": -0.56, "HSE06-D3(BJ)": -0.64, "rev-vdW-DF2": -0.51, "RPBE": -0.03}, "agreement": "The slab's 3 methods with dispersion agree on the sign, and span 0.13 eV, or 23% of r²SCAN+rVV10's value.", "zero_point_term_to_add_eV": {"r²SCAN+rVV10": 0.07}}, {"quantity": "reaction energy, with further reactions", "definition": "The energy of the path's end less that of the reactants apart. It's negative where the step releases energy. The product is the minimum in which this path ends, and may not be the lowest. It isn't that of the equation as written, since other bonds have changed too (in the path's end, Al104–Si141, O118–Si141, O132–Si141, Al134–H145 and Al138–H144 formed, and Si141–H144 and Si141–H145 parted).", "eV": {"r²SCAN+rVV10": -2.13, "HSE06-D3(BJ)": -2.23, "rev-vdW-DF2": -2.13, "RPBE": -1.45}, "agreement": "The slab's 3 methods with dispersion agree on the sign, and span 0.10 eV, or 5% of r²SCAN+rVV10's value. RPBE, without dispersion, has the same sign as r²SCAN+rVV10.", "zero_point_term_to_add_eV": {"r²SCAN+rVV10": 0.03}}, {"quantity": "reaction energy to the lowest product found", "definition": "The same equation's energy, to the lowest product of a separate search over sites and conformers, which a learned potential proposed and DFT relaxed. No path to that product was calculated. This case's series take this value. Its route or site, before it relaxed: with the molecule's Si brought to an O atom bonded to three Al, and its H to an Al atom bonded to three O, across the bond between those. In it O125 is bonded to Si141, Al138, Al111 and Al104; Al138 is bonded to H142, O129, O117, O125 and Si141; Si141 is bonded to H143, H144, H145, O125, Al138 and Al139; H142 is bonded to Al138.", "eV": {"r²SCAN+rVV10": -1.11, "HSE06-D3(BJ)": -1.17, "rev-vdW-DF2": -1.02, "RPBE": -0.36}, "agreement": "The slab's 3 methods with dispersion agree on the sign, and span 0.15 eV, or 14% of r²SCAN+rVV10's value. RPBE, without dispersion, has the same sign as r²SCAN+rVV10."}], "rate_constants": {"about": "log₁₀ of rates in s⁻¹ over one saddle at one site, by harmonic transition-state theory. Each takes its method's energies, and r²SCAN+rVV10's quantum vibrations of the atoms that the zero-point terms cover, with those under 50 cm⁻¹ raised to that. The spread is that of the methods with dispersion. It isn't the whole error, since tunnelling, other paths, anharmonic motion and the other atoms' entropy are left out. None is given where a barrier is too low for the theory, or from a molecule that the method binds by under 3kT. They haven't been checked against measurements, and aren't rates of growth or etching.", "tables": [{"of": "From the gas over saddle 1. It's for a free site and an ideal gas at 1 Torr, and holds while adsorbed molecules mostly desorb again. None is given where they would mostly fill the site.", "rates": [{"celsius": 100, "log10_per_second": {"r²SCAN+rVV10": 4.4, "HSE06-D3(BJ)": null, "rev-vdW-DF2": 3.8, "RPBE": -4.9}}, {"celsius": 200, "log10_per_second": {"r²SCAN+rVV10": 3.9, "HSE06-D3(BJ)": 4.6, "rev-vdW-DF2": 3.4, "RPBE": -3.4}, "spread_in_decades": 1.2}, {"celsius": 300, "log10_per_second": {"r²SCAN+rVV10": 3.5, "HSE06-D3(BJ)": 4.2, "rev-vdW-DF2": 3.2, "RPBE": -2.5}, "spread_in_decades": 1.0}, {"celsius": 400, "log10_per_second": {"r²SCAN+rVV10": 3.3, "HSE06-D3(BJ)": 3.9, "rev-vdW-DF2": 3.0, "RPBE": -1.8}, "spread_in_decades": 0.9}]}, {"of": "From the path's start over saddle 1. The molecule can desorb instead, so this doesn't rank gases by how readily they react.", "rates": [{"celsius": 100, "log10_per_second": {"r²SCAN+rVV10": 7.5, "HSE06-D3(BJ)": 7.4, "rev-vdW-DF2": 7.7, "RPBE": null}, "spread_in_decades": 0.3}, {"celsius": 200, "log10_per_second": {"r²SCAN+rVV10": 8.4, "HSE06-D3(BJ)": 8.2, "rev-vdW-DF2": 8.5, "RPBE": null}, "spread_in_decades": 0.3}, {"celsius": 300, "log10_per_second": {"r²SCAN+rVV10": 8.9, "HSE06-D3(BJ)": 8.8, "rev-vdW-DF2": 9.0, "RPBE": null}, "spread_in_decades": 0.2}, {"celsius": 400, "log10_per_second": {"r²SCAN+rVV10": 9.3, "HSE06-D3(BJ)": 9.2, "rev-vdW-DF2": 9.3, "RPBE": null}, "spread_in_decades": 0.1}]}]}, "notes": ["HSE06-D3(BJ)'s exact exchange is on VASP's coarser grid (PRECFOCK = Fast). "], "states": {"about": "All of these are r²SCAN+rVV10's, unless a key names another method. An atom's number is its place in the cell, and a bonded neighbour is any atom within about 1.3 times the sum of the covalent radii, which at a saddle can be a mere contact. Energies count from the surface before the step, with any arriving gas far away. An imaginary wavenumber is from DFT's curvature along a direction that the optimiser's model gave, so its size is roughly a lower limit. Stiff vibrations are the harmonic ones above 1300 cm⁻¹, of the atoms around the reacting bonds alone. A slab's gap and edges are those of the whole thin slab at its k-points, surface states and underside included, so they aren't the material's own. Where a molecule has no bound empty level, its LUMO is a state of its box. The dipole is the whole cell's, and is positive where its positive end is on top. Bader's charges are from VASP's smooth valence density, in basins that critic2 found, and in tests lay up to 0.23 e from those of our DFT code (about 6% of Si's, and 10% of H's). ", "in_order": [{"state": "the surface before the step", "is": "a minimum", "bonded_neighbours_Å": {"O125": "Al138 1.69, Al111 1.80, Al104 1.89"}, "bader_charges_e": {"O125": -1.64, "Al139": 2.45}, "gap_eV": {"r²SCAN+rVV10": 5.36, "HSE06-D3(BJ)": 6.16}, "band_edges_from_the_vacuum_eV": {"r²SCAN+rVV10": {"highest_filled": -6.7, "lowest_empty": -1.34}, "HSE06-D3(BJ)": {"highest_filled": -7.44, "lowest_empty": -1.28}}, "dipole_e_Å": -0.02}, {"state": "the arriving gas", "is": "a molecule of SiH₄", "lengths_Å": {"Si141–H143": 1.48}, "stiff_vibrations_per_cm": [2233, 2242, 2243, 2244], "bonded_neighbours_Å": {"Si141": "H142 1.48, H144 1.48, H143 1.48, H145 1.48", "H143": "Si141 1.48"}, "bader_charges_e": {"Si141": 2.6, "H143": -0.65}, "homo_lumo_gap_eV": {"r²SCAN+rVV10": 8.76, "HSE06-D3(BJ)": 9.01}}, {"state": "the path's start", "is": "a minimum", "energy_eV": -0.56, "lengths_Å": {"Si141–O125": 3.93, "H143–Al139": 1.87, "Si141–H143": 1.52}, "stiff_vibrations_per_cm": [2060, 2229, 2286, 2307], "bonded_neighbours_Å": {"O125": "Al138 1.69, Al111 1.80, Al104 1.89", "Si141": "H144 1.47, H145 1.47, H142 1.48, H143 1.52, Al139 2.95", "H143": "Si141 1.52, Al139 1.87"}, "bader_charges_e": {"O125": -1.65, "Al139": 2.45, "Si141": 2.6, "H143": -0.73, "sum over the atoms from the gas": 0.01}, "gap_eV": {"r²SCAN+rVV10": 5.28, "HSE06-D3(BJ)": 6.09}, "dipole_e_Å": 0.21, "other_bonds_since_the_reactants": "Al139–Si141 formed"}, {"state": "saddle 1", "is": "a saddle", "energy_eV": -0.26, "lengths_Å": {"Si141–O125": 3.31, "H143–Al139": 1.75, "Si141–H143": 1.59}, "angles_deg": {"H143–Si141–O125": 90, "Si141–H143–Al139": 109}, "imaginary_wavenumber_per_cm": 277, "stiff_vibrations_per_cm": [1468, 1760, 2099, 2135, 2323], "bonded_neighbours_Å": {"O125": "Al138 1.69, Al111 1.80, Al104 1.88", "Si141": "H144 1.46, H145 1.49, H142 1.50, H143 1.59, O118 2.17", "H143": "Si141 1.59, Al139 1.75"}, "bader_charges_e": {"O125": -1.65, "Al139": 2.45, "Si141": 2.67, "H143": -0.75, "sum over the atoms from the gas": -0.01}, "gap_eV": {"r²SCAN+rVV10": 4.93, "HSE06-D3(BJ)": 5.82}, "dipole_e_Å": -0.05, "other_bonds_since_the_reactants": "O118–Si141 formed"}, {"state": "intermediate 1", "is": "a minimum", "energy_eV": -1.11, "lengths_Å": {"Si141–O125": 3.27, "H143–Al139": 1.64, "Si141–H143": 1.92}, "stiff_vibrations_per_cm": [1719, 1800, 2253, 2287], "bonded_neighbours_Å": {"O125": "Al138 1.70, Al111 1.80, Al104 1.89", "Si141": "H144 1.47, H142 1.47, H145 1.61, O118 1.70, Al139 2.67, Al134 2.96", "H143": "Al139 1.64"}, "bader_charges_e": {"O125": -1.65, "Al139": 2.44, "Si141": 2.76, "H143": -0.73, "sum over the atoms from the gas": 0.04}, "gap_eV": {"r²SCAN+rVV10": 5.29, "HSE06-D3(BJ)": 6.08}, "dipole_e_Å": -0.01, "other_bonds_since_the_reactants": "O118–Si141, Al134–Si141 and Al134–H145 formed, and Al104–O118 parted"}, {"state": "saddle 2", "is": "a saddle", "energy_eV": -0.86, "lengths_Å": {"Si141–O125": 2.87, "H143–Al139": 1.58, "Si141–H143": 2.9}, "angles_deg": {"H143–Si141–O125": 84, "Si141–H143–Al139": 78}, "stiff_vibrations_per_cm": [1462, 1620, 1928, 2216, 2291], "bonded_neighbours_Å": {"O125": "Al138 1.70, Al111 1.80, Al104 1.89", "Si141": "H144 1.47, H142 1.48, H145 1.63, O118 1.73, O132 2.09, Al134 2.55", "H143": "Al139 1.58"}, "bader_charges_e": {"O125": -1.65, "Al139": 2.41, "Si141": 2.81, "H143": -0.73, "sum over the atoms from the gas": 0.07}, "gap_eV": {"r²SCAN+rVV10": 4.98, "HSE06-D3(BJ)": 5.69}, "dipole_e_Å": -0.27, "other_bonds_since_the_reactants": "O118–Si141, O132–Si141 and Al134–H145 formed"}, {"state": "intermediate 2", "is": "a minimum", "energy_eV": -0.87, "lengths_Å": {"Si141–O125": 2.74, "H143–Al139": 1.58, "Si141–H143": 2.94}, "other_bonds_since_the_reactants": "O118–Si141, O132–Si141 and Al134–H145 formed, and Si141–H145 parted"}, {"state": "saddle 3", "is": "a saddle", "energy_eV": -0.83, "lengths_Å": {"Si141–O125": 2.55, "H143–Al139": 1.58, "Si141–H143": 3.18}, "angles_deg": {"H143–Si141–O125": 86, "Si141–H143–Al139": 73}, "stiff_vibrations_per_cm": [1396, 1638, 1947, 2143, 2200], "bonded_neighbours_Å": {"O125": "Al138 1.70, Al111 1.82, Al104 1.91", "Si141": "H142 1.48, H144 1.49, H145 1.68, O118 1.77, O132 1.87, Al134 2.55", "H143": "Al139 1.58"}, "bader_charges_e": {"O125": -1.65, "Al139": 2.41, "Si141": 2.85, "H143": -0.73, "sum over the atoms from the gas": 0.09}, "gap_eV": {"r²SCAN+rVV10": 4.75, "HSE06-D3(BJ)": 5.42}, "dipole_e_Å": -0.35, "other_bonds_since_the_reactants": "O118–Si141, O132–Si141 and Al134–H145 formed"}, {"state": "the path's end", "is": "a minimum", "energy_eV": -2.13, "lengths_Å": {"Si141–O125": 1.65, "H143–Al139": 1.58, "Si141–H143": 3.11}, "stiff_vibrations_per_cm": [1909, 1940, 1945, 2388], "bonded_neighbours_Å": {"O125": "Si141 1.65, Al138 1.94, Al111 1.94, Al104 2.38", "Si141": "H142 1.45, O132 1.65, O118 1.65, O125 1.65, Al104 2.67", "H143": "Al139 1.58"}, "bader_charges_e": {"O125": -1.68, "Al139": 2.41, "Si141": 3.03, "H143": -0.73, "sum over the atoms from the gas": 0.23}, "gap_eV": {"r²SCAN+rVV10": 5.11, "HSE06-D3(BJ)": 5.86}, "dipole_e_Å": -0.67, "other_bonds_since_the_reactants": "O118–Si141, O132–Si141, Al134–H145 and Al138–H144 formed, and Al104–O118, Al104–O125, Al104–O132, Si141–H144 and Si141–H145 parted"}]}, "structures": {"about": "Positions in Å of the reacting groups and the atoms that hold them, with the vacuum along +z. The slab is periodic in its plane, so two bonded atoms may be printed a cell apart. The minima and saddles are r²SCAN+rVV10's."}, "notes_on_the_results": {"doubts": ["By intermediate 2, O118–Si141, O132–Si141, Al134–Si141 and Al134–H145 formed, and Si141–H145 parted too. The equation doesn't show that, and the energies include it.", "By the path's end, Al104–Si141 and Al138–H144 formed, and Si141–H144 parted too. The equation doesn't show that, and the energies include it."]}, "run_times": ["search for the step's paths with the learned potential PET-MAD and D3(BJ) (145 atoms): 1,665 s on 16 vCPUs (Intel Xeon).", "first guesses at the step's saddles with the learned potential PET-MAD and D3(BJ) (145 atoms): 572 s on 16 vCPUs (AMD EPYC).", "searches for saddles and their ends with a learned potential, and not DFT, 3 runs (145 atoms): 10 to 262 s each on one shared H100.", "turning groups about their bonds, with no energies: 3 s on 4 vCPUs (AMD EPYC).", "relaxations with a learned potential, and not DFT, 2 runs (145 atoms): 23 to 68 s each on one shared H100.", "checks of the proposed structures with the learned potential PET-MAD and D3(BJ), 2 runs (145 atoms): 23 to 292 s each on 8 vCPUs (AMD EPYC, Intel Xeon).", "r²SCAN+rVV10 relaxation in VASP, with the learned potential PET-MAD choosing the steps, 8 runs (140 to 145 atoms): 413 to 701 s each on 32 vCPUs (AMD EPYC, Intel Xeon).", "r²SCAN+rVV10 single point in VASP, after a rough start in RPBE, 15 runs (140 to 145 atoms): 243 to 412 s each on 32 vCPUs (AMD EPYC, Intel Xeon).", "r²SCAN+rVV10 relaxation of a molecule in VASP, with the learned potential PET-MAD choosing the steps (5 atoms): 155 s on 8 vCPUs (AMD EPYC).", "r²SCAN+rVV10 single point of a molecule in VASP, after a rough start in RPBE (5 atoms): 141 s on 8 vCPUs (AMD EPYC).", "r²SCAN+rVV10 search for saddles and their ends in VASP, with the learned potential PET-MAD choosing the steps (145 atoms): 8,483 s on 32 vCPUs (Intel Xeon).", "search for the lowest product with the learned potential PET-MAD and D3(BJ) (145 atoms): 319 s on 16 vCPUs (Intel Xeon).", "rev-vdW-DF2 single point in VASP, after a rough start in RPBE, 8 runs (140 to 145 atoms): 267 to 1,158 s each on 16 vCPUs (AMD EPYC, Intel Xeon).", "RPBE single point in VASP, after a rough start in RPBE, 8 runs (140 to 145 atoms): 214 to 1,018 s each on 16 vCPUs (AMD EPYC, Intel Xeon).", "HSE06-D3(BJ) single point in VASP, after a rough start in RPBE, 8 runs (140 to 145 atoms): 401 to 1,403 s each on 32 vCPUs (AMD EPYC, Intel Xeon).", "rev-vdW-DF2 single point of a molecule in VASP, after a rough start in RPBE (5 atoms): 52 s on 8 vCPUs (Intel Xeon).", "RPBE single point of a molecule in VASP, after a rough start in RPBE (5 atoms): 25 s on 8 vCPUs (AMD EPYC).", "HSE06-D3(BJ) single point of a molecule in VASP, after a rough start in RPBE (5 atoms): 36 s on 8 vCPUs (Intel Xeon).", "r²SCAN+rVV10 force constants by finite differences in VASP, 7 runs (140 to 145 atoms): 6,222 to 12,372 s each on 32 vCPUs (AMD EPYC, Intel Xeon).", "r²SCAN+rVV10 force constants by finite differences in VASP (5 atoms): 899 s on 8 vCPUs (Intel Xeon)."]}